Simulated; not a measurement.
{"material": "amorphous ZnSnO₃", "defect": "Mn in place of Sn", "method": "These results are calculated by density functional theory, in the hybrid HSE06 unless a key names another functional. The film is modelled by 6 periodic cells, with no surface, which were chosen from 8 for a low energy and a wide gap. First the learned potential PET-MAD-S 1.6 quenched them from the melt at about 60 K/ps, with springs to keep hot anions from pairing. r²SCAN then aged each by keeping whichever of over 100 local disturbances lowered it, and r²SCAN+rVV10 relaxed it to zero stress. Plain r²SCAN then relaxed its atoms once more. Each site is a random Sn atom of a cell. The film only relaxes about the defect, and isn't melted or annealed with it, so an impurity that was there during growth may be bonded otherwise. Our plane-wave PAW DFT code relaxed each charge at fixed volume and spin, first in r²SCAN (500 eV) from distorted starts and from the neighbouring charges' structures, and then in HSE06 (450 eV) from the best of those, at the k-point (¼, ¼, ¼), with Γ too for the band edges. Spin–orbit coupling and zero-point motion are left out. Charged cells have Kumagai and Oba's correction, and vertical levels that of Gake et al., both in our own code, with the film's dielectric constants from perturbation theory in r²SCAN, at Γ in one to three of its cells.", "known_error": "In our tests, mostly on vacancies, H and main-group guests in oxides and nitrides, a site's thermodynamic level in HSE06 moved by 0.05 eV in VASP at the same structures (root mean square), by 0.2 in a cell four times as large, and by 0.2 with 60% more starts, which moved a mean of six sites by 0.1. Most hardly moved, and a few by 1 eV or more. Those starts moved HSE06's vertical levels by 0.4 eV, and formation energies in both HSE06 and r²SCAN by 0.2, apart from two sites in Si₃N₄. Where we compared them, HSE06's gaps of such cells lay from about 1.5 eV under measured ones (SiO₂ and AlN) to about 1 over (Nb₂O₅), so whether a level near an edge is in a real film's gap isn't settled.", "check_against_measurements": "In HSE06, eleven vertical levels in amorphous oxides were 0.9 eV from measured absorption, photoemission and detrapping energies (root mean square), which misses our bar of 0.6, though an absorption also has the attraction that these leave out. The error in a change was 1.2 eV, against 2.1 for predicting none. HSE06's thermodynamic levels in two silicate glasses failed against redox potentials in melts: under 80% of pairs were in order, and changes were worse than predicting none. A melt compensates each charge and these cells don't, and the errors follow the defect's charge, by about 1 eV for each unit.", "definitions": "A level is the Fermi level at which two relaxed charges are equal in energy, whatever barrier lies between them. A vertical level keeps the atoms of its first charge, and has no attraction between electron and hole. Each method's edges are its own highest filled and lowest empty levels of the same cell with nothing added. They can be tail states, and they and the film's own traps can lie on the miscoordinated atoms that a fast quench leaves. U is the level at which a charge gains an electron less that at which it loses one. It is given only at sites where every carrier is on or beside the defect, and the spin on the Mn changes in both steps with no bond between anions made or broken, so its mean needn't be the difference of the mean levels. A carrier counts as spread if under about half of it lies in a sphere of 15 atoms' volume. So small a cell can't hold a shallow, hydrogen-like state. A state with no unpaired electron is spin-restricted. Each method has its own state of each charge, which is the lowest that it found, except that one with a spread carrier has to be 0.7 eV lower to count, and one with a carrier trapped elsewhere 0.5 eV. Charges that weren't tried can be lower, as the film itself can trap further carriers. A bond is any contact within 0.45 Å of the covalent radii's sum that no third atom bridges at over 80°. Formation energies have the Fermi level at the method's own valence edge, and exchange atoms with δ-Mn and grey Sn. They leave out what the glass itself gained, where undoing the defect shows a gain. If the Mn held all the change, its formal valence would be the charge plus 4. An atom's spin or share is that in its Voronoi cell.", "charges_tried": ["+1", "0", "−1", "−2"], "site": "6 of 6", "place_angstrom": [0.83, 6.62, 9.08], "bonds_of_the_Sn_that_was_there_in_r2scan": "O at 1.99, O at 2.01, O at 2.03, O at 2.16, O at 2.19, O at 2.20 Å", "the_host_cells_atoms_by_number_of_bonds_in_r2scan": {"O": {"3": 43, "4": 20}, "Sn": {"5": 6, "6": 15}, "Zn": {"4": 16, "5": 5}}, "structure_before_relaxing_made_from_the_r2scan_host": {"lattice_angstrom": [[10.931, -0.06, -0.038], [-0.057, 10.764, -0.009], [-0.039, -0.009, 11.216]], "positions_angstrom": {"O1": [8.85, 0.82, 0.41], "O2": [0.03, 9.98, 2.48], "O3": [3.78, 0.92, 6.0], "O4": [9.13, 6.54, 5.35], "O5": [6.94, 2.47, 2.72], "O6": [0.09, 7.4, 3.5], "O7": [7.5, 9.18, 10.05], "O8": [3.66, 3.14, 4.32], "O9": [6.67, 7.82, 4.94], "O10": [1.49, 5.23, 7.82], "O11": [2.49, 6.38, 4.69], "O12": [9.9, 8.09, 0.79], "O13": [5.19, 1.1, 9.05], "O14": [1.04, 8.43, 9.97], "O15": [1.39, 2.72, 6.97], "O16": [0.16, 9.62, 6.33], "O17": [8.4, 1.33, 8.66], "O18": [10.15, 7.43, 7.9], "O19": [6.67, 2.05, 6.4], "O20": [10.23, 5.59, 9.91], "O21": [7.55, 6.45, 10.49], "O22": [5.57, 5.61, 3.37], "O23": [9.93, 2.51, 2.31], "O24": [7.69, 4.59, 1.11], "O25": [5.06, 8.12, 0.39], "O26": [9.46, 3.15, 10.82], "O27": [7.79, 9.44, 2.19], "O28": [5.07, 5.14, 11.92], "O29": [5.25, 8.93, 8.5], "O30": [4.6, 8.67, 2.99], "O31": [5.09, 5.97, 9.47], "O32": [0.3, 4.28, 4.61], "O33": [3.5, 3.14, 10.13], "O34": [3.05, 5.8, 2.16], "O35": [7.09, 6.81, 7.83], "O36": [1.99, 7.91, 7.73], "O37": [4.65, 6.7, 6.61], "O38": [9.16, 1.73, 5.3], "O39": [0.8, 2.66, 9.71], "O40": [2.32, 9.14, 4.65], "O41": [3.38, 0.27, -0.01], "O42": [0.52, 0.4, 0.07], "O43": [6.07, 10.71, 4.37], "O44": [2.33, 0.14, 8.51], "O45": [4.39, 9.18, 6.18], "O46": [8.46, 4.35, 4.12], "O47": [1.25, 1.35, 3.98], "O48": [6.56, 2.66, 10.96], "O49": [4.16, 3.8, 7.36], "O50": [7.84, 9.45, 6.82], "O51": [10.45, 5.29, 1.55], "O52": [6.58, 4.74, 5.91], "O53": [3.79, 0.43, 2.8], "O54": [4.28, 2.77, 1.44], "O55": [10.21, 10.38, 8.95], "O56": [8.44, 6.71, 2.8], "O57": [9.21, 9.49, 4.53], "O58": [6.89, 4.1, 8.69], "O59": [9.34, 4.28, 7.21], "O60": [1.84, 5.34, 10.55], "O61": [5.78, 0.16, 0.94], "O62": [2.3, 8.64, 1.45], "O63": [1.64, 3.3, 1.23], "Sn64": [4.01, 10.29, 4.56], "Sn65": [5.57, 5.25, 7.63], "Sn66": [2.43, 3.54, 8.43], "Sn67": [6.09, 7.77, 9.91], "Sn68": [9.93, 1.39, 9.9], "Sn69": [8.26, 2.65, 1.21], "Sn70": [8.15, 3.34, 5.93], "Sn71": [9.49, 8.31, 6.16], "Sn72": [0.61, 9.2, 0.56], "Sn73": [0.19, 4.24, 11.27], "Sn74": [0.87, 9.58, 8.2], "Sn75": [7.26, 6.0, 4.41], "Sn76": [6.1, 8.25, 6.81], "Sn77": [6.52, 4.71, 10.6], "Sn78": [9.45, 8.53, 2.76], "Sn79": [2.96, 7.67, 6.04], "Sn80": [4.05, 9.67, 1.27], "Sn81": [3.22, 4.43, 0.62], "Sn82": [4.84, 1.62, 10.95], "Sn83": [10.13, 5.52, 3.56], "Zn84": [8.95, 6.29, 0.67], "Zn85": [6.49, 8.99, 3.42], "Zn86": [2.28, 2.12, 5.45], "Zn87": [10.54, 2.41, 4.13], "Zn88": [4.13, 10.63, 7.94], "Zn89": [0.66, 10.25, 4.46], "Zn90": [6.7, 2.13, 8.45], "Zn91": [7.51, 10.12, 0.45], "Zn92": [8.22, 10.15, 8.62], "Zn93": [5.88, 4.02, 2.28], "Zn94": [1.99, 7.36, 3.0], "Zn95": [-0.34, 0.94, 1.79], "Zn96": [8.82, 5.83, 8.37], "Zn97": [3.6, 5.01, 3.98], "Zn98": [4.89, 2.59, 5.84], "Zn99": [4.8, 6.81, 1.9], "Zn100": [5.79, 1.03, 2.75], "Zn101": [7.88, 0.27, 5.33], "Zn102": [1.96, 1.11, 10.2], "Zn103": [0.22, 4.29, 6.56], "Zn104": [2.72, 2.17, 2.69], "Mn105": [0.83, 6.62, 9.08]}}, "gap_in_hse06_ev": 2.66, "gap_in_r2scan_ev": 1.42, "levels": [{"charges": "+1/0", "above_valence_edge_in_hse06_ev": 0.59, "below_conduction_edge_in_hse06_ev": 2.07, "above_valence_edge_in_r2scan_ev": 0.09}, {"charges": "0/−1", "above_valence_edge_in_hse06_ev": 1.13, "below_conduction_edge_in_hse06_ev": 1.53, "above_valence_edge_in_r2scan_ev": 0.81}, {"charges": "−1/−2", "above_valence_edge_in_hse06_ev": 3.08, "below_conduction_edge_in_hse06_ev": -0.42, "above_valence_edge_in_r2scan_ev": 2.43, "notes_on_hse06": ["Here it lies above the conduction edge, so charge −2 is at best metastable."]}], "vertical_levels": [{"from_charge": "+1", "to_charge": "0", "above_valence_edge_in_hse06_ev": 2.2, "below_conduction_edge_in_hse06_ev": 0.46}, {"from_charge": "0", "to_charge": "−1", "above_valence_edge_in_hse06_ev": 2.63, "below_conduction_edge_in_hse06_ev": 0.03}, {"from_charge": "−1", "to_charge": "0", "above_valence_edge_in_hse06_ev": -0.06, "below_conduction_edge_in_hse06_ev": 2.72, "notes_on_hse06": ["Here it lies within the valence band."]}, {"from_charge": "−2", "to_charge": "−1", "above_valence_edge_in_hse06_ev": 1.54, "below_conduction_edge_in_hse06_ev": 1.12}], "u_by_charge_in_hse06_ev": {"0": 0.54, "−1": 1.95}, "gained_by_the_glass_itself_in_hse06_ev": 0.02, "states_in_hse06": [{"charge": "+1", "unpaired_electrons": 2, "carriers": "on or beside the defect", "lowest_of_the_charges_tried_at_fermi_levels": "below 0.59 eV", "formation_energy_in_r2scan_ev": -0.09, "correction_included_in_hse06_ev": 0.02, "bonds_of_the_added_Mn": "O at 1.58, O at 1.72, O at 1.76, O at 1.77 Å", "atoms_with_most_spin": [{"atom": "Mn105", "spin": 1.94}], "other_minima": [{"uncorrected_energy_over_this_in_hse06_ev": 0.05, "unpaired_electrons": 2, "carriers": "some trapped elsewhere in the film"}, {"uncorrected_energy_over_this_in_hse06_ev": 0.11, "unpaired_electrons": 4, "carriers": "some trapped elsewhere in the film"}, {"uncorrected_energy_over_this_in_hse06_ev": 0.48, "unpaired_electrons": 2}], "unpaired_electrons_tried_in_either_method": [0, 2, 4], "starts": {"HSE06": 5, "r²SCAN": 17}, "largest_force_ev_per_angstrom": 0.018, "relaxed_positions_of_atoms_that_moved_over_0.15_angstrom": {"O1": [8.99, 0.79, 0.33], "O4": [9.03, 6.65, 5.48], "O5": [7.13, 2.42, 2.6], "O6": [0.03, 7.52, 3.65], "O10": [1.49, 5.16, 8.45], "O13": [5.06, 1.18, 8.99], "O14": [1.06, 7.9, 10.0], "O15": [1.45, 2.9, 6.97], "O16": [0.02, 9.74, 6.15], "O18": [9.81, 7.93, 7.8], "O20": [10.21, 5.8, 9.74], "O23": [10.1, 2.54, 2.13], "O24": [7.85, 4.5, 0.97], "O26": [9.79, 3.13, 10.78], "O27": [7.73, 9.24, 1.99], "O33": [3.62, 3.31, 10.22], "O36": [1.65, 7.58, 7.37], "O39": [1.1, 2.22, 9.6], "O42": [0.62, 0.15, 0.07], "O43": [6.01, 10.85, 4.31], "O44": [2.27, -0.47, 8.39], "O50": [7.66, 9.64, 6.79], "O51": [10.43, 5.38, 1.84], "O54": [4.46, 2.71, 1.48], "O55": [10.33, 10.28, 8.98], "O57": [8.84, 9.59, 4.36], "O60": [1.46, 5.21, 11.02], "O63": [1.88, 3.16, 1.45], "Sn66": [2.48, 3.39, 8.56], "Sn68": [10.14, 1.34, 9.8], "Sn69": [8.29, 2.55, 1.0], "Sn71": [9.28, 8.58, 5.98], "Sn72": [0.67, 8.98, 0.51], "Sn73": [0.16, 3.94, 12.11], "Sn74": [0.64, 9.14, 8.01], "Sn81": [3.36, 4.35, 0.74], "Sn83": [10.07, 5.68, 3.83], "Zn84": [8.81, 6.29, 0.88], "Zn85": [6.6, 9.13, 3.47], "Zn92": [8.37, 10.07, 8.59], "Zn93": [6.13, 4.06, 2.27], "Zn95": [-0.27, 0.83, 1.71], "Zn96": [8.89, 6.18, 7.89], "Zn100": [5.73, 1.17, 2.67], "Zn101": [7.69, 0.51, 5.43], "Zn102": [2.0, 0.53, 9.97], "Zn104": [2.8, 2.1, 2.84], "Mn105": [0.83, 6.17, 9.68]}}, {"charge": "0", "unpaired_electrons": 3, "carriers": "on or beside the defect", "lowest_of_the_charges_tried_at_fermi_levels": "above 0.59 eV and below 1.13 eV", "formation_energy_in_r2scan_ev": -0.01, "bonds_of_the_added_Mn": "O at 1.78, O at 1.81, O at 1.82, O at 1.95, O at 2.01 Å", "atoms_with_most_spin": [{"atom": "Mn105", "spin": 2.9}], "other_minima": [{"uncorrected_energy_over_this_in_hse06_ev": 0.12, "unpaired_electrons": 3}], "unpaired_electrons_tried_in_either_method": [1, 3], "starts": {"HSE06": 3, "r²SCAN": 13}, "largest_force_ev_per_angstrom": 0.026, "relaxed_positions_of_atoms_that_moved_over_0.15_angstrom": {"O4": [8.92, 6.69, 5.73], "O6": [0.1, 7.19, 3.39], "O10": [1.25, 5.38, 7.82], "O13": [5.34, 1.0, 9.04], "O15": [1.45, 2.92, 7.02], "O16": [0.11, 9.73, 6.49], "O20": [10.54, 5.71, 9.88], "O28": [5.15, 4.98, 11.96], "O32": [0.17, 4.25, 4.51], "O33": [3.48, 2.84, 10.11], "O38": [9.0, 1.75, 5.29], "O41": [3.47, 0.09, -0.1], "O43": [5.94, 10.83, 4.33], "O49": [4.09, 3.93, 7.47], "O51": [10.5, 5.29, 1.31], "O53": [3.64, 0.39, 2.81], "O54": [4.28, 2.56, 1.42], "O56": [8.49, 6.7, 2.95], "O57": [9.52, 9.43, 4.44], "O60": [2.11, 5.0, 10.33], "Sn66": [2.37, 3.77, 8.57], "Sn71": [9.46, 8.52, 6.18], "Sn73": [0.32, 4.19, 11.13], "Sn75": [7.28, 6.14, 4.51], "Sn81": [3.34, 4.22, 0.62], "Sn82": [4.92, 1.49, 10.92], "Sn83": [10.07, 5.34, 3.25], "Zn84": [9.33, 6.44, 0.1], "Zn93": [6.24, 4.19, 2.36], "Zn94": [1.98, 7.2, 2.9], "Zn96": [8.78, 5.96, 7.72], "Zn98": [4.74, 2.64, 5.95], "Zn100": [5.55, 1.26, 2.71], "Zn101": [7.51, 0.52, 5.51], "Mn105": [0.71, 6.74, 8.84]}}, {"charge": "−1", "unpaired_electrons": 4, "carriers": "on or beside the defect", "lowest_of_the_charges_tried_at_fermi_levels": "above 1.13 eV", "formation_energy_in_r2scan_ev": 0.81, "correction_included_in_hse06_ev": 0.2, "bonds_of_the_added_Mn": "O at 1.83, O at 1.88, O at 1.95, O at 2.00, O at 2.38 Å", "atoms_with_most_spin": [{"atom": "Mn105", "spin": 3.77}], "unpaired_electrons_tried_in_either_method": [0, 2, 4], "starts": {"HSE06": 2, "r²SCAN": 15}, "largest_force_ev_per_angstrom": 0.016, "relaxed_positions_of_atoms_that_moved_over_0.15_angstrom": {"O4": [8.91, 6.76, 5.69], "O6": [0.09, 7.22, 3.41], "O9": [6.59, 7.98, 4.96], "O10": [1.39, 5.34, 7.82], "O13": [5.31, 0.97, 9.02], "O15": [1.44, 2.87, 7.03], "O16": [0.09, 9.88, 6.4], "O18": [10.07, 7.8, 7.89], "O19": [6.58, 2.2, 6.43], "O20": [10.57, 5.7, 9.89], "O28": [5.15, 4.96, 11.97], "O33": [3.46, 2.8, 10.1], "O35": [7.03, 6.93, 7.92], "O38": [9.0, 1.8, 5.35], "O41": [3.46, 0.06, -0.12], "O43": [5.93, 10.86, 4.32], "O49": [4.12, 3.9, 7.47], "O50": [7.7, 9.66, 6.79], "O51": [10.5, 5.29, 1.34], "O52": [6.6, 4.89, 5.99], "O53": [3.62, 0.39, 2.8], "O54": [4.26, 2.54, 1.41], "O57": [9.43, 9.48, 4.4], "O60": [2.14, 4.98, 10.37], "Sn66": [2.39, 3.73, 8.56], "Sn71": [9.41, 8.62, 6.16], "Sn73": [0.32, 4.21, 11.13], "Sn75": [7.29, 6.18, 4.52], "Sn81": [3.33, 4.21, 0.65], "Sn82": [4.89, 1.47, 10.91], "Sn83": [10.07, 5.36, 3.27], "Zn84": [9.37, 6.46, 0.06], "Zn85": [6.5, 9.17, 3.43], "Zn93": [6.27, 4.21, 2.38], "Zn94": [1.99, 7.23, 2.93], "Zn96": [8.91, 6.15, 7.72], "Zn98": [4.73, 2.63, 5.95], "Zn100": [5.5, 1.29, 2.7], "Zn101": [7.49, 0.59, 5.52], "Mn105": [0.95, 6.71, 8.95]}}, {"charge": "−2", "unpaired_electrons": 5, "carriers": "on or beside the defect", "formation_energy_in_r2scan_ev": 3.24, "correction_included_in_hse06_ev": 0.61, "bonds_of_the_added_Mn": "O at 2.02, O at 2.04, O at 2.10, O at 2.16, O at 2.25 Å", "atoms_with_most_spin": [{"atom": "Mn105", "spin": 4.62}], "other_minima": [{"uncorrected_energy_over_this_in_hse06_ev": 0.69, "unpaired_electrons": 5, "carriers": "some away from the defect"}, {"uncorrected_energy_over_this_in_hse06_ev": 0.79, "unpaired_electrons": 3, "carriers": "some away from the defect"}], "unpaired_electrons_tried_in_either_method": [1, 3, 5], "starts": {"HSE06": 3, "r²SCAN": 15}, "largest_force_ev_per_angstrom": 0.019, "relaxed_positions_of_atoms_that_moved_over_0.15_angstrom": {"O16": [0.06, 9.73, 6.26], "O18": [9.96, 7.86, 7.9], "O27": [7.74, 9.23, 2.07], "O29": [5.13, 8.84, 8.56], "O38": [9.09, 1.83, 5.44], "O41": [3.4, 0.16, -0.12], "O43": [6.0, 10.84, 4.31], "O44": [2.19, 0.01, 8.41], "O50": [7.68, 9.62, 6.8], "O57": [9.05, 9.5, 4.41], "O59": [9.41, 4.42, 7.25], "O60": [1.97, 5.18, 10.65], "Sn70": [8.16, 3.48, 6.06], "Sn71": [9.35, 8.49, 6.1], "Sn74": [0.69, 9.39, 8.17], "Sn81": [3.29, 4.3, 0.68], "Zn84": [9.22, 6.32, 0.38], "Zn85": [6.56, 9.12, 3.48], "Zn88": [4.0, 10.45, 8.13], "Zn93": [6.21, 4.18, 2.33], "Zn95": [0.07, 1.08, 1.94], "Zn96": [9.14, 6.06, 8.37], "Zn100": [5.59, 1.21, 2.67], "Zn101": [7.63, 0.53, 5.48], "Zn102": [1.93, 0.97, 10.07], "Zn103": [0.32, 4.41, 6.61], "Mn105": [1.21, 6.6, 9.31]}}]}